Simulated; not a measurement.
{"formula": "Ba2ScInS5", "space_group": "Cmc2_1", "property": "effective masses", "method": {"name": "r²SCAN+rVV10 without spin–orbit coupling or phonons, as the bare bands' conductivity masses, averaged over each edge's carriers at 300 K", "program": "The DFT code and BoltzTraP2 26.3.1", "known_error": "In our tests against HSE06 with spin–orbit coupling, r²SCAN's mean masses were 8% off for the electrons of 12 semiconductors and 13% off for the holes of nine, which were mostly too light."}, "notes": ["A carrier's mass is the harmonic mean over directions.", "The distance to the next band is the least at one k-point, among the states within 0.1 eV of the edge.", "Spin–orbit coupling on its heavy atoms can change the masses markedly.", "Coordinates of k are in the reciprocal axes of the conventional cell.", "The remaining notes are on the crystal's structure and ground state.", "The gap in r²SCAN+rVV10 is typically 20 to 30% too narrow, by our tests."], "structure": {"cell": {"a": 4.031, "b": 17.85, "c": 12.78}, "sites": [["Ba", "4a", 0, 0.1171, 0], ["Ba", "4a", 0, 0.1361, 0.3744], ["Sc", "4a", 0, 0.2141, 0.6648], ["In", "4a", 0, 0.4469, 0.2399], ["S", "4a", 0, 0.0554, 0.6285], ["S", "4a", 0, 0.2893, 0.0367], ["S", "4a", 0, 0.3112, 0.3048], ["S", "4a", 0, 0.3511, 0.6832], ["S", "4a", 0, 0.4955, 0.9094]], "relaxed_in": "r²SCAN+rVV10", "starting_structure": "a calculated one from the Alexandria database"}, "values": {"electron_mass_mₑ": 0.62, "electron_masses_by_direction_mₑ": {"along a": 0.36, "along c": 0.66, "along b": 2.0}, "electron_density_of_states_mass_mₑ": 0.73, "effective_density_of_conduction_states_at_300_K_per_cm3": 1.6e+19, "conduction_bottom_at": "zone-boundary point k = (0, 1, 0)", "distance_to_the_next_conduction_band_eV": 0.19, "hole_mass_mₑ": 1.9, "hole_masses_by_direction_mₑ": {"along b": 1.1, "along c": 2.5, "along a": 3.7}, "hole_density_of_states_mass_mₑ": 2.4, "effective_density_of_valence_states_at_300_K_per_cm3": 9.1e+19, "valence_top_at": "Γ", "distance_to_the_next_valence_band_eV": 0.0}, "ground_state": {"method": "r²SCAN+rVV10", "program": "dft", "energy_above_hull_meV_per_atom": 14, "magnetic_order": "none"}, "run_times": {"this_property": ["r²SCAN+rVV10 single point with band energies, 6 runs (18 atoms, 24 k-points): from 15 s (bands at 28 k-points) to 57 s (bands at 320 k-points) on 16 vCPUs (AMD EPYC), summing to 3.7 min.", "BoltzTraP2, band interpolation and Boltzmann transport (18 atoms, 10 bands, 397 irreducible k-points): 14 s on 4 vCPUs (AMD EPYC).", "Together these used 60 vCPU-minutes."]}}